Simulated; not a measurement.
{"formula": "PbPtNpO6", "space_group": "P-31c", "property": "relaxed structure and formation energy", "method": {"name": "r²SCAN", "program": "dft", "known_error": "On compounds of Pa to Cm in our tests, with or without rVV10, it missed over 50 measured formation enthalpies by 0.07 to 0.08 eV per atom and 147 volumes by 2.2% on average."}, "notes": ["A learned potential took the relaxation's first steps, and DFT finished it. No distortion of lower symmetry was looked for, except any that an order of spins or orbitals brings, so the crystal may be unstable against one.", "The values with spin–orbit coupling rest on a further run, with no atom moved and the spins started along c. All the others leave it out. With Pa to Cm we haven't tested the coupling's effect on the formation energy against measurement, and it can differ much between functionals and between programs.", "The hull is built from a list of measured and predicted phases of these elements, in the same method. Most of those were relaxed by a learned potential and then loosely by DFT, which in a few left the potential's cell as it was.", "In our tests the cohesive energies of 22 transition metals missed by 0.4 eV per atom on average, and a compound carries its elements' errors in proportion.", "In our tests the cohesive energies of Th to Cm missed by up to 1 eV per atom.", "Without spin–orbit coupling, which lowers free atoms of Tl, Pb, Bi and Po, the cohesive energy is too high.", "The formation energy is relative to fcc Pb, fcc Pt, α-Np and O₂ molecules.", "Our list of phases has no other structure of this formula, so none was compared.", "A partly filled 5f shell has several states in r²SCAN, and a calculation can end in one that is up to 0.1 eV per atom above the lowest, with another gap and another ranking of the magnetic orders.", "The moments on neptunium are the spins alone, without the orbital moment, which opposes the spin and is usually as large or larger. The real moments on neptunium, and their order, may be quite different, or they may vanish.", "Neptunium has no stable isotope, so this crystal is radioactive.", "With spin–orbit coupling a gap in r²SCAN is usually too narrow, so it needn't be nearer the real one than the gap without.", "r²SCAN can choose the wrong magnetic order, or give one to a crystal that really has none."], "caution": "Some of these results are doubtful; see the notes after them.", "values": {"formation_energy_eV_per_atom": -1.827, "energy_above_hull_meV_per_atom": 54, "cohesive_energy_eV_per_atom": 5.15, "band_gap_eV": 1.72, "gap_is_direct": false, "least_direct_gap_eV": 1.77, "density_g_per_cm3": 8.96, "volume_Å3_per_atom": 15.14, "magnetic_order": "antiferromagnetic", "kind_of_order_is_decided_in_this_method": false, "net_moment_μB_per_formula_unit": 0.0, "formation_energy_with_spin_orbit_eV_per_atom": -1.829, "band_gap_with_spin_orbit_eV": 1.57, "dimensions_of_bonding": 3, "is_polar": false, "nearest_neighbours_Å": {"Pt–O": 2.02, "Np–O": 2.08, "Pb–O": 2.52}, "neighbours": {"Pb": "6 O at 2.52 Å [PbO₆ octahedron, angles 82 to 98°]", "Pt": "6 O at 2.02 Å [PtO₆ octahedron, angles 84 to 92°]", "Np": "6 O at 2.08 Å [NpO₆ octahedron, angles 81 to 93°]", "O": "1 Pt at 2.02 Å, 1 Np at 2.08 Å and 1 Pb at 2.52 Å"}, "shortest_distances_of_other_pairs_Å": {"Pt–Np": 3.08}, "lowest_mixture_of_other_formulas": [{"formula": "PbNpO4", "space_group": "Pbcm", "share_of_atoms": 0.667, "formation_energy_eV_per_atom": -2.509, "structure_is_by_analogy": true}, {"formula": "PtO2", "space_group": "Pnnm", "share_of_atoms": 0.333, "formation_energy_eV_per_atom": -0.625, "structure_is_from": "the Materials Project"}], "energy_above_that_mixture_meV_per_atom": 54}, "structure": {"cell": {"a": 5.329, "c": 11.079}, "sites": [["Pb", "2b", 0, 0, 0], ["Pt", "2c", "1/3", "2/3", 0.25], ["Np", "2d", "2/3", "1/3", 0.25], ["O", "12i", 0.0087, 0.3637, 0.1479]], "relaxed_in": "r²SCAN", "before_relaxation": {"source": "a calculated one from the Alexandria database", "space_group": "P-31c", "cell": {"a": 5.379, "c": 11.191}, "sites": [["Pb", "2b", 0, 0, 0], ["Pt", "2c", "1/3", "2/3", 0.25], ["Np", "2d", "2/3", "1/3", 0.25], ["O", "12i", 0.0066, 0.3635, 0.1475]]}}, "notes_on_the_results": {"notes": ["The lowest orders that were compared lie within 1 meV per magnetic atom of each other, so in this method the crystal would order only below about 10 K, if at all, unless other pairs of spins couple more strongly.", "Through its 6 O, Pb shares corners with 6 Pt and 6 Np. Through its 6 O, Pt shares edges with 3 Np, and corners with 6 Pb. Through its 6 O, Np shares edges with 3 Pt, and corners with 6 Pb.", "The magnetic order is undecided, since the lowest states are too close to rank with confidence.", "The gap depends on the order: in r²SCAN and on the same k-points, another state, with a net moment of 1.0 μB per formula unit, has a gap that is 0.08 eV narrower.", "The band gap is indirect, from a point near k = (0.66, −0.31, 0.47) to Γ. The least direct gap lies at M. r²SCAN puts the filled 5f levels of neptunium too high and the empty ones too low, so the real gap may be much wider than r²SCAN's, as it was by 1.5 to 2 eV in our tests of three dioxides. Here k is in the reciprocal axes of the conventional cell."]}, "run_times": {"relaxation_and_ground_state": ["The learned potential PET-OMat, first guess at the structure, which DFT may not use (18 atoms): 13 s on 4 vCPUs (Intel Xeon).", "r²SCAN single point, 6 runs (18 atoms): from 4 s (48 k-points, light settings) to 56 s (48 k-points, spin-polarised, light settings) on 4 vCPUs, summing to 3.5 min.", "r²SCAN single point, 12 runs (spin-polarised): from 11 s (36 atoms, 25 k-points, light settings) to 85 s (36 atoms, 36 k-points, light settings) on 16 vCPUs, summing to 8.9 min.", "r²SCAN relaxation (18 atoms, 48 k-points, spin-polarised, 4 steps): 41 s on 16 vCPUs (Intel Xeon).", "r²SCAN single point with band energies, 3 runs (18 atoms, 196 k-points, spin-polarised): from 35 s (bands at 27 k-points) to 74 s (bands at 36 k-points) on 16 vCPUs, summing to 2.9 min.", "r²SCAN single point with band energies (18 atoms, 32 k-points, bands at 8 k-points, spin-polarised): 76 s on 4 vCPUs (Intel Xeon).", "r²SCAN+SOC single point with band energies, 2 runs (18 atoms, 32 k-points): 91 s (bands at 8 k-points) and 5.7 min (with a search for the band edges over many further k-points) on 16 vCPUs.", "Together these used 5.6 vCPU-hours."]}}